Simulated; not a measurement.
{"formula": "PuNbO6", "space_group": "R-3", "property": "magnetic ground state among collinear orders", "method": {"name": "r²SCAN+U (U = 1 eV on Pu)", "program": "dft", "known_error": "Our tests don't give its error for the magnetic order of a compound of Np or Pu, and it can choose the wrong order, or give one to a crystal that really has none."}, "notes": ["The moments are spins alone, and a site's is that within a sphere whose radius is about 0.4 of its atom's shortest bond.", "The values with spin–orbit coupling rest on a further run, with no atom moved and the spins started along c. All the others leave it out. A small change in an actinide's spin doesn't show that the coupling matters little.", "The moments on plutonium are the spins alone, without the orbital moment, which opposes the spin and is usually as large or larger. The real moments on plutonium, and their order, may be quite different, or they may vanish.", "With spin–orbit coupling a gap in r²SCAN+U is usually too narrow, so it needn't be nearer the real one than the gap without."], "caution": "Some of these results are doubtful; see the notes after them.", "structure": {"cell": {"a": 5.372, "c": 13.718}, "sites": [["Pu", "3a", 0, 0, 0], ["Nb", "3b", 0, 0, 0.5], ["O", "18f", 0.0015, 0.4144, 0.2496]], "relaxed_in": "r²SCAN+U (U = 1 eV on Pu)", "starting_structure": "a calculated one from the Alexandria database"}, "values": {"magnetic_order": "antiferromagnetic", "kind_of_order_is_decided_in_this_method": true, "net_moment_μB_per_formula_unit": 0.0, "site_moments_μB": {"Pu": [1.24, -1.24], "O": [0.07, -0.07]}, "with_spin_orbit": {"sizes_of_spin_moments_μB": {"Pu": 1.13}}, "without_it_on_the_same_k_points": {"sizes_of_spin_moments_μB": {"Pu": 1.24}}, "list_of_orders": [{"order": "the ground state's order (spins opposed in 2/3 of the Pu–Pu pairs at 5.37 Å and 1/3 at 5.53 Å)", "energy_meV_per_magnetic_atom": -6.5}, {"order": "spins opposed in none of the Pu–Pu pairs at 5.37 Å and all at 5.53 Å", "energy_meV_per_magnetic_atom": -6.1}, {"order": "spins opposed in 2/3 of the Pu–Pu pairs at 5.37 Å and 2/3 at 5.53 Å", "energy_meV_per_magnetic_atom": -0.1}, {"order": "parallel spins", "energy_meV_per_magnetic_atom": 0}]}, "ground_state": {"method": "r²SCAN+U", "program": "dft", "energy_above_hull_meV_per_atom": 240}, "notes_on_the_results": {"notes": ["By their coarse meshes of k-points, the list's energies can be several meV off.", "Spins are opposed in 2/3 of the Pu–Pu pairs at 5.37 Å and in 1/3 at 5.53 Å. The spins form alternating (101) layers, 4.4 Å apart.", "This is the lowest state found from five collinear starts. The list's distances and energies, per Pu, are from rougher runs with fewer k-points, on the structure relaxed from parallel spins. With the full k-points, and relaxed only where that promised a gain, this state lies 6.5 meV per Pu below parallel spins. Relaxing this order promised next to no gain, so its structure is the one to which the parallel start relaxed. The list leaves out the state without moments, which lies at +962.", "The electrons with a U may settle in several states, and this is the lowest that a search found in this cell."]}}